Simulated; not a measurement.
{"formula": "AgSn2Sb3", "space_group": "Cc", "property": "Mössbauer parameters", "of": {"nucleus": "119Sn"}, "method": {"name": "r²SCAN+rVV10", "program": "dft", "known_error": "In our tests its isomer shifts missed 27 measured ones by 0.12 mm/s on average, and its splittings were typically a quarter off, and too large for tin(II)."}, "notes": ["The parameters are for atoms at rest. Velocities are for the γ ray of 23.87 keV. The splitting has the sign of eQVzz, for the excited level's tabulated quadrupole moment Q of −132 mb (Stone, IAEA, INDC(NDS)-0833, 2021). A site's number counts its element's sites in the structure's order.", "The isomer shift is against CaSnO₃ or SnO₂, from the density at the nucleus by a straight line that is fitted to the measured shifts of 27 sites. How well it ranks similar crystals hasn't been tested.", "Spin–orbit coupling is left out, which can move the gradients at and beside Sn and Sb. In our tests it moved some heavy elements' by next to nothing, and Bi's in Bi₂Se₃ by over half."], "values": {"sites": {"Sn1": {"isomer_shift_mm_per_s": 2.09, "quadrupole_splitting_mm_per_s": 0.48, "Vzz_1e21_V_per_m2": -5.72, "asymmetry": 0.21, "Vzz_axis": "towards a neighbouring Sb"}, "Sn2": {"isomer_shift_mm_per_s": 2.08, "quadrupole_splitting_mm_per_s": 0.54, "Vzz_1e21_V_per_m2": -6.43, "asymmetry": 0.16, "Vzz_axis": "towards a neighbouring Sb"}}, "mean_isomer_shift_mm_per_s": 2.09}, "structure": {"cell": {"a": 7.872, "b": 13.724, "c": 7.896, "beta": 109.16}, "sites": [["Ag", "4a", 0, 0.0844, 0], ["Sn", "4a", 0.0063, 0.2501, 0.5143], ["Sn", "4a", 0.0258, 0.4186, 0.0154], ["Sb", "4a", 0.3671, 0.0812, 0.1329], ["Sb", "4a", 0.3913, 0.2535, 0.6302], ["Sb", "4a", 0.4017, 0.423, 0.1416]], "relaxed_in": "r²SCAN+rVV10", "starting_structure": "a calculated one from the Alexandria database"}, "ground_state": {"method": "r²SCAN+rVV10", "program": "dft", "energy_above_hull_meV_per_atom": 73, "magnetic_order": "none"}, "notes_on_the_results": {"notes": ["By Löwdin's projections, Sn1's valence shell holds 1.44 s and 2.42 p electrons, of which the p orbital along the axis of Vzz holds 0.83 electrons, and the two across it 0.79 each on average; Sn2's valence shell holds 1.43 s and 2.42 p electrons, of which the p orbital along the axis of Vzz holds 0.83 electrons, and the two across it 0.79 each on average. These counts move charge from anions to cations, so they compare only between sites with like neighbours, and to about 0.03 electron. In our tests an imbalance of under 0.2 electron followed the gradient poorly. In a few test crystals an s electron was worth about +3.6 mm/s of shift, and a p electron −0.4."]}, "run_times": {"this_property": ["r²SCAN+rVV10 single point with electric field gradients, 2 runs (12 atoms): 37 s (240 k-points) and 51 s (8×8×8 k-mesh) on 16 vCPUs (AMD EPYC).", "r²SCAN+rVV10 single point (12 atoms, 240 k-points): 53 s on 16 vCPUs (AMD EPYC).", "Together these used 38 vCPU-minutes."]}}